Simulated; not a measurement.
{"formula": "LiMnTiO4", "space_group": "C2/c", "property": "magnetic ordering temperature, exchange couplings and magnons", "method": {"name": "r²SCAN+U (U = 1.7 eV on Mn and 1.4 eV on Ti) fit to collinear orders' energies, with a classical Monte Carlo", "program": "The DFT code and UppASD 6.0.2", "known_error": "On oxides and fluorides with a U it was mostly too low, and came within a quarter of the measured ordering temperature for 7 of 9 in our first test but only 1 of 11 in a second, where it gave 0.1 to 2 times the measured one, and it was far too high for a ferromagnetic iodide."}, "notes": ["The couplings are from the energies of collinear orders, with the relaxed crystal held. 18 runs were made, in cells of up to 56 atoms. The k-meshes have 16 to 32 points.", "The model leaves out anisotropy, which can hold a collinear order against a small gain.", "The Curie–Weiss temperature is much rougher than an ordering temperature, and can have the wrong sign where couplings compete.", "A coupling's neighbours are the number of such pairs that an atom of its first site has, on average.", "With the same couplings, quantum spins S would have mean-field and Curie–Weiss temperatures (S + 1)/S times as large as these classical ones.", "With a U the couplings and magnons may still be too strong. Classical spins order too low, which can hide that in the temperature.", "The remaining notes are on the crystal's structure and ground state.", "In our tests on oxides, the gap in r²SCAN with a U missed measured ones by 0.5 eV on average, and was about as often too wide as too narrow.", "r²SCAN+U can choose the wrong magnetic order, or give one to a crystal that really has none.", "With a U, an order of the d orbitals can distort a crystal far more than it really does."], "caution": "Some of these results are doubtful; see the notes after them.", "values": {"neel_temperature_K": null, "mean_field_temperature_K": null, "curie_weiss_temperature_K": -51, "model_keeps_the_order": false, "magnon_bandwidth_meV": null, "mean_spins_with_what_they_induce_μB": {"Mn": 4.0}, "chief_couplings": [{"pair": "Mn–Mn", "distance_Å": 3.03, "neighbours": 2, "spins": "opposed", "J_meV": -9.1}, {"pair": "Mn–Mn", "distance_Å": 5.08, "neighbours": 4, "spins": "opposed", "J_meV": 0.6}, {"pair": "Mn–Mn", "distance_Å": 5.81, "neighbours": 2, "spins": "parallel", "J_meV": -1.1}, {"pair": "Mn–Mn", "distance_Å": 5.81, "neighbours": 2, "spins": "parallel", "J_meV": -0.1}, {"pair": "Mn–Mn", "distance_Å": 5.97, "neighbours": 2, "spins": "parallel", "J_meV": 0.21}, {"pair": "Mn–Mn", "distance_Å": 6.02, "neighbours": 2, "spins": "parallel", "J_meV": 1.7}, {"pair": "Mn–Mn", "distance_Å": 6.02, "neighbours": 2, "spins": "parallel", "J_meV": 0.15}, {"pair": "Mn–Mn", "distance_Å": 6.05, "neighbours": 2, "spins": "parallel", "J_meV": 0.44}, {"pair": "Mn–Mn", "distance_Å": 6.5, "neighbours": 2, "spins": "opposed", "J_meV": 0.11}, {"pair": "Mn–Mn", "distance_Å": 6.88, "neighbours": 2, "spins": "opposed", "J_meV": -0.07}]}, "structure": {"cell": {"a": 8.198, "b": 8.232, "c": 5.969, "beta": 132.54}, "sites": [["Li", "4e", 0, 0.3744, 0.25], ["Mn", "4c", 0.25, 0.25, 0], ["Ti", "4a", 0, 0, 0], ["O", "8f", 0.0186, 0.2338, 0.002], ["O", "8f", 0.2189, 0.0113, 0.9567]], "relaxed_in": "r²SCAN+U (U = 1.7 eV on Mn and 1.4 eV on Ti)", "starting_structure": "a calculated one from the Materials Project"}, "ground_state": {"method": "r²SCAN+U", "program": "dft", "energy_above_hull_meV_per_atom": 27, "magnetic_order": "antiferromagnetic"}, "notes_on_the_results": {"notes": ["These values belong to the calculated collinear order, which may well not be the real one, and another order would have others. With no atom moved, an order that alternates from cell to cell lies 1.4 meV per Mn lower than the order that the search found.", "They are fitted to E = −Σ J e·e over pairs of unit vectors, so a positive J favours parallel spins. There are 10 couplings, out to 6.9 Å, which take in those of longer bonds. The fit misses the energies by 0.00 meV per spin, where those energies span 21 meV per spin. One of the orders lies 1.4 meV per spin below the calculated order.", "All of one atom's couplings add up to: Mn +18.0 meV. In such a sum each counts as positive where it favours this order. In the model, parallel spins lie 16 meV per spin above this order, with the structure held.", "Cooled in UppASD, the model ends in another collinear order, 1.4 meV per spin below this order. That gain is 13.4% of the cooled state's energy. In that state the Mn–Mn pairs at 5.08 Å that are opposed in this order have a mean cosine of +1.00, and the Mn–Mn pairs at 6.02 Å that are parallel in this order have a mean cosine of −1.00.", "In a classical Monte Carlo (UppASD) the cooled state orders at 29 K, against 80 K in mean field. Since that state isn't the collinear order that was calculated, neither of its temperatures is given as a value.", "The remaining notes are on the crystal's structure and ground state.", "The crystal's relaxation began in space group Imma with 14 atoms in the primitive cell, and didn't keep that symmetry.", "Against the structure on which the magnetic orders were first compared, the lowest one's relaxation strains the crystal by up to 4.2% and shifts atoms by up to 0.11 Å."]}, "run_times": {"this_property": ["r²SCAN+U single point, 18 runs (spin-polarised): from 15 s (28 atoms, 32 k-points) to 62 s (56 atoms, 16 k-points) on 16 vCPUs (Intel Xeon), summing to 12 min.", "UppASD, classical Heisenberg Monte Carlo temperature scan with the model's ground state (4 spins and 44 couplings per cell, supercells of some thousands of spins): 18 s on 16 vCPUs (Intel Xeon).", "Together these used 3.4 vCPU-hours."]}}